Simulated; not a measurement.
{"formula": "FeNi3Al4", "space_group": "P4/mmm", "property": "orbital make-up of the electronic states", "method": {"name": "r²SCAN, with Löwdin's projections of the states", "program": "our DFT code", "known_error": "In our tests on 61 crystals, our DFT code and VASP agreed within 0.05 eV on a centre and 1 point on a share nine times in ten, but another choice of orbitals often changes a share by 10 to 60% of itself, and typically moves a centre by 0.1 eV, or by 0.3 for an early metal's d and 0.7 for a metal's p."}, "notes": ["Our DFT code projects the states on free atoms' orbitals, made orthogonal by Löwdin's method, and our own script averages over energy, so counts and shares are approximate.", "A shell's centre is the mean energy of the middle 80% of its filled states, over all its element's atoms, and its marks are the means around their 10% and 90% points. Its count includes its share of the bonds, so a formally empty shell has one too.", "Energies are from the Fermi level, and states are counted down to −12 eV, or −17 for Al 3p. A shell may have gaps between its marks, so its centre is a mean and needn't be a level. Weight in a distant band can pull a mark far out, and the centre too.", "Densities of states are of both spins, and are converged to about 5%, except beside narrow peaks and in dips. Those at the Fermi level are averaged over about 0.1 eV, so beside a steep edge they take in its tail.", "The rest of the states lies in shells that aren't named, such as most elements' outer s, or in no orbital, as between the atoms. Most metals' empty p shells aren't projected on, so their neighbours' counts and shares take in part of that weight.", "The remaining notes are on the crystal's structure and ground state.", "r²SCAN puts the magnetic metals Cr, Fe and Co too low in energy beside many of their compounds, so one that has been made can seem unstable, most of all where that element is among its competing phases.", "r²SCAN can give a metal moments that are too large, or that the real one lacks, and can choose the wrong order."], "caution": "The crystal's structure or ground state is in some doubt; see the notes after the results.", "structure": {"cell": {"a": 2.849, "c": 11.797}, "sites": [["Fe", "1a", 0, 0, 0], ["Ni", "1b", 0, 0, 0.5], ["Ni", "2g", 0, 0, 0.2559], ["Al", "2h", 0.5, 0.5, 0.1333], ["Al", "2h", 0.5, 0.5, 0.3782]], "relaxed_in": "r²SCAN", "starting_structure": "a calculated one from the Alexandria database"}, "values": {"filled_shells": {"Fe 3d": {"electrons_per_atom": 6.9, "centre_eV": -2.51, "lower_mark_eV": -4.4, "upper_mark_eV": -0.8}, "Ni 3d": {"electrons_per_atom": 9.0, "centre_eV": -2.45, "lower_mark_eV": -4.1, "upper_mark_eV": -1.2}, "Al 3p": {"electrons_per_atom": 2.4, "centre_eV": -4.49, "lower_mark_eV": -8.4, "upper_mark_eV": -1.3}}, "states_at_the_fermi_level_per_eV_per_atom": 0.41, "mean_states_per_eV_per_atom_in_ranges_from_the_fermi_level": {"−1.5 to 0 eV": 0.57, "−0.3 to 0 eV": 0.45, "0 to 0.3 eV": 0.42, "0 to 1.5 eV": 0.36}, "shares_at_the_fermi_level_percent": {"Ni 3d": 39, "Fe 3d": 24, "Al 3p": 24, "the rest": 13}, "states_at_the_fermi_level_per_eV_per_atom_of_its_element": {"Fe 3d": 0.8, "Ni 3d": 0.42, "Al 3p": 0.2}}, "ground_state": {"method": "r²SCAN", "program": "our DFT code", "energy_above_hull_meV_per_atom": 26, "magnetic_order": "antiferromagnetic"}, "notes_on_the_results": {"notes": ["Within 1.5 eV of the Fermi level the density of states, per eV and atom and averaged over about 0.1 eV, is highest (0.68) at −0.50 eV. Within 1.5 eV of the Fermi level it is lowest (0.26) at the upper end of that range.", "The remaining notes are on the crystal's structure and ground state.", "In its magnetic order, a distortion strains the crystal by up to 1.7%, which is averaged out in the structure that is given."]}, "run_times": {"this_property": ["Our DFT code, r²SCAN single point with density of states (16 atoms, 234 k-points, 1,656-point k-mesh for the density of states, spin-polarised): 73 s on 16 vCPUs (AMD EPYC)."]}}